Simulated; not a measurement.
{"material": "amorphous Ge₉In₇Te₇₂S₁₂", "family": "selector and phase-change alloys", "design": {"base": "Te", "second": "S", "second_percent": 12, "third": "In", "third_percent": 7, "fourth": "Ge", "fourth_percent": 9}, "nominal_atomic_percent": {"Ge": 9.0, "In": 7.0, "S": 12.0, "Te": 72.0}, "method": "One cell of this glass, which learned potentials quenched from the melt and DFT then relaxed. One cell's values scatter about the glass's. The melts were cooled under a load, which was chosen to bring six trial glasses near their measured densities. So fast a quench leaves more disorder than a real glass has, and the composition may really crystallise or unmix. VASP then calculated the cells in r²SCAN+rVV10 at one k-point, without spin. A cell counts as relaxed if no force is over 0.15 eV/Å. A learned potential proposes how the ions follow a strain or a field, and directions in which it slides are pinned. That can leave one cell's modulus a fifth too high. The moduli are Voigt's averages, an upper bound. Neighbours are counted within 0.4 Å of the sum of their covalent radii but not across four-membered rings, and their means are over the atoms. The mean bond length averages each kind of bond's median. The formation energy is from the elements' crystals and molecules, whose runs had their own cutoff and k-meshes, with no correction. The electrons' responses are plain r²SCAN's. The spectrum is of independent electrons on a finer mesh, with the empty bands raised by HSE06's shift. Tauc's line is fitted where α is 100,000 to 400,000 per cm. The index is at 1550 nm, from that spectrum alone. The index leaves out the defects' absorption, below the Tauc gap or under 0.25 eV in r²SCAN. A nearly gapless cell's index can be a fifth from the others'.", "check_against_measurements": {"summary": "Against measurements on chalcogenide films and glasses, this method's mean error, and its root-mean-square error in a change, were: density 3% low and 4% (32 cases, and 1 with no value); Young's modulus 14% low and 20% (32 cases); index 7% high and 11% (18 cases); dielectric constant κ 4% high and 24% (8 cases, and 2 with no value); Tauc gap 22% low and 29% (27 cases). Over amorphous materials of all sorts, they were 1% high and 2% for 50 bond lengths, and 1% high and 13% for 53 coordination numbers. Between like materials the Tauc gap did no better than predicting no change. There were too few cases to judge dielectric constant κ. No formation energy or thermal conductivity was compared.", "properties": {"density": {"bar": "met", "least_change_taken_as_resolved": "10%"}, "Young's modulus": {"bar": "missed, with an error in a change of 20%, against a bar of 13% and 44% for predicting no change", "least_change_taken_as_resolved": "22%"}, "refractive index": {"bar": "missed, with an error in a change of 11%, against a bar of 3.5% and 22% for predicting no change", "least_change_taken_as_resolved": "13%"}, "mean bond length": {"bar": "missed, with an error in a change of 2.7% among films, against a bar of 2% and 22% for predicting no change", "least_change_taken_as_resolved": "4%"}, "mean coordination number": {"bar": "missed, with an error in a change of 13% (15% among films), against a bar of 10% and 69% for predicting no change", "least_change_taken_as_resolved": "17%"}}, "failed": {"Tauc gap, between like materials": "an error in a change of 29%, against a bar of 9% and 24% for predicting no change"}}, "atoms_in_the_cell": {"Ge": 9, "In": 8, "S": 12, "Te": 73}, "density_g_per_cm3": 5.306, "youngs_modulus_gpa": 18.827, "mean_coordination": 2.549, "mean_bond_length_angstrom": 2.698, "formation_energy_ev_per_atom": -0.037, "refractive_index": 3.991, "tauc_gap_ev": 0.72, "bulk_modulus_gpa": 15.281, "shear_modulus_gpa": 7.271, "hse06_gap_between_levels_at_gamma_ev": 0.365, "failures": ["It gave no response to a field. Its gap in r²SCAN is under 0.25 eV, which is too narrow for a finite field."], "structure_from_the_learned_potential": {"cubic_cell_side_angstrom": 15.043, "positions_angstrom": {"Ge": [[10.868, 10.544, 8.558], [0.447, 11.642, 7.253], [10.904, 1.154, 1.463], [13.925, 9.104, 3.08], [4.686, 11.103, 3.681], [13.084, 14.073, 1.636], [12.273, 4.363, 3.667], [6.678, 8.676, 8.247], [10.684, 7.796, 10.736]], "In": [[5.254, 7.797, 4.998], [14.247, 9.491, 10.267], [0.771, 1.346, 2.668], [0.652, 12.208, 4.054], [0.744, 5.943, 4.265], [3.804, 5.981, 8.508], [13.095, 13.646, 9.455], [3.215, 13.753, 0.206]], "S": [[0.34, 10.566, 2.229], [13.025, 1.063, 0.662], [12.424, 11.219, 10.096], [14.377, 14.412, 3.476], [9.388, 9.305, 9.729], [3.614, 9.171, 3.711], [14.816, 8.123, 4.833], [10.901, 14.033, 2.19], [4.498, 8.122, 7.402], [0.449, 13.358, 8.687], [13.791, 11.814, 5.815], [2.206, 11.852, 5.943]], "Te": [[5.021, 6.311, 1.275], [7.737, 4.289, 13.972], [8.639, 14.532, 4.744], [10.641, 2.33, 3.825], [1.915, 0.351, 6.296], [8.582, 11.727, 1.881], [0.553, 2.328, 9.543], [5.429, 2.566, 10.767], [10.014, 9.265, 1.89], [8.007, 8.82, 13.836], [7.599, 9.593, 5.765], [0.94, 9.326, 8.191], [2.326, 11.463, 13.945], [6.358, 10.123, 1.962], [6.997, 14.474, 2.506], [11.146, 1.922, 12.251], [9.725, 10.963, 13.017], [13.54, 7.415, 1.131], [7.859, 5.186, 1.683], [9.604, 12.578, 7.776], [11.942, 8.78, 6.934], [12.005, 13.15, 13.305], [12.443, 5.184, 6.165], [5.525, 10.156, 13.83], [4.497, 13.284, 8.924], [5.649, 6.274, 13.605], [1.389, 4.887, 14.772], [9.533, 5.49, 10.82], [3.477, 5.545, 4.147], [11.675, 10.263, 3.869], [11.468, 8.524, 13.107], [1.436, 6.282, 9.954], [11.244, 6.187, 2.03], [7.329, 2.761, 7.033], [7.146, 5.654, 4.626], [12.845, 3.225, 9.948], [7.935, 2.063, 9.624], [8.136, 13.147, 13.931], [0.129, 4.631, 6.692], [14.602, 3.996, 2.469], [6.073, 9.906, 11.038], [7.103, 2.396, 2.523], [5.765, 11.755, 5.953], [5.55, 0.201, 14.668], [13.615, 5.146, 11.858], [12.223, 14.317, 6.683], [4.802, 2.527, 0.988], [6.555, 0.174, 6.384], [5.847, 5.506, 10.35], [11.269, 1.882, 7.156], [9.261, 1.58, 14.487], [7.843, 6.159, 8.201], [2.327, 7.233, 0.741], [9.388, 6.954, 5.723], [14.12, 1.48, 6.461], [3.314, 13.204, 2.985], [1.266, 0.687, 0.046], [7.674, 14.069, 11.349], [1.306, 12.467, 11.538], [3.725, 10.798, 9.918], [11.139, 5.016, 13.151], [14.276, 14.38, 12.098], [3.419, 1.55, 8.39], [12.725, 7.236, 9.185], [1.429, 2.019, 12.14], [3.493, 3.985, 6.595], [10.582, 14.79, 10.398], [2.408, 8.021, 11.892], [14.842, 8.578, 12.807], [13.566, 11.961, 0.211], [3.282, 4.108, 12.849], [3.106, 1.619, 4.13], [4.85, 14.516, 11.424]]}}, "structure_relaxed_by_dft": {"cubic_cell_side_angstrom": 15.223, "positions_angstrom": {"Ge": [[11.027, 10.702, 8.78], [0.479, 11.734, 7.315], [10.991, 1.032, 1.511], [14.012, 9.243, 3.138], [4.655, 11.263, 3.681], [13.23, 14.185, 1.646], [12.372, 4.414, 3.609], [6.592, 8.751, 8.203], [10.785, 7.92, 10.967]], "In": [[5.259, 7.969, 4.932], [14.44, 9.531, 10.356], [0.649, 1.422, 2.681], [0.673, 12.368, 4.029], [0.68, 5.985, 4.292], [3.815, 6.002, 8.506], [13.356, 13.8, 9.436], [3.258, 14.048, 0.137]], "S": [[0.29, 10.655, 2.258], [13.111, 1.015, 0.703], [12.678, 11.36, 10.201], [14.531, 14.542, 3.474], [9.543, 9.484, 9.977], [3.503, 9.372, 3.823], [14.85, 8.17, 4.871], [11.052, 14.115, 2.27], [4.495, 8.21, 7.377], [0.541, 13.433, 8.757], [13.986, 11.915, 5.867], [2.202, 11.992, 5.956]], "Te": [[5.023, 6.416, 1.237], [8.385, 3.507, 14.454], [8.868, 14.744, 4.869], [10.81, 2.339, 3.812], [2.55, 0.02, 6.218], [8.5, 11.814, 2.102], [0.884, 2.459, 9.567], [5.568, 3.04, 10.894], [9.904, 9.384, 2.413], [7.994, 8.628, 14.1], [7.615, 9.879, 5.927], [0.932, 9.387, 8.226], [2.481, 11.709, 14.053], [6.248, 10.287, 1.927], [7.298, 0.108, 2.606], [12.025, 1.636, 12.052], [10.125, 11.047, 13.426], [13.453, 7.692, 1.12], [7.959, 4.804, 2.202], [9.716, 12.793, 8.119], [12.04, 8.906, 7.1], [12.02, 13.155, 13.431], [12.522, 5.23, 6.119], [5.843, 10.425, 13.636], [4.625, 13.212, 8.915], [6.01, 6.592, 13.879], [1.389, 5.235, 14.854], [9.471, 5.671, 11.209], [3.462, 5.688, 4.186], [11.834, 10.487, 4.051], [11.777, 8.792, 13.229], [1.482, 6.227, 10.065], [11.259, 6.339, 2.104], [7.819, 2.721, 7.488], [7.265, 5.826, 4.817], [12.897, 3.46, 10.154], [8.142, 2.284, 10.159], [7.297, 12.814, 14.084], [15.185, 4.606, 6.678], [14.686, 4.126, 2.39], [6.309, 9.848, 10.723], [6.358, 2.613, 3.15], [5.837, 12.043, 5.88], [5.467, 0.463, 14.697], [13.524, 5.394, 12.139], [12.577, 14.337, 6.618], [4.646, 2.969, 0.301], [7.02, 0.137, 6.783], [5.84, 5.833, 10.482], [11.743, 1.795, 7.251], [9.505, 1.012, 14.523], [7.968, 6.406, 8.244], [2.498, 7.505, 0.762], [9.539, 7.239, 5.888], [14.378, 1.335, 6.449], [3.323, 13.387, 2.935], [1.096, 0.595, 0.075], [7.439, 13.955, 11.606], [1.391, 12.635, 11.655], [3.791, 10.773, 9.922], [10.91, 4.964, 13.487], [14.621, 14.682, 12.152], [3.335, 1.598, 8.425], [12.795, 7.312, 9.372], [1.225, 1.786, 12.215], [3.521, 4.035, 6.54], [10.793, 14.803, 10.284], [2.575, 8.022, 11.875], [0.06, 8.681, 12.866], [13.721, 12.132, 0.152], [3.433, 4.258, 13.264], [3.003, 1.8, 4.144], [4.795, 14.706, 11.294]]}}, "run_times": ["melt and quench on a learned NEP in LAMMPS, and an anneal on PET-MAD-S 1.6, 6 runs (97 to 102 atoms): 949 to 1,612 s each on 4 vCPUs (AMD EPYC).", "r²SCAN+rVV10 relaxation in VASP, 6 runs (97 to 102 atoms): 1,266 to 3,472 s each on 16 vCPUs (AMD EPYC, Intel Xeon).", "a step, with no result, 4 runs: 95 to 179 s each on 16 vCPUs (AMD EPYC, Intel Xeon).", "r²SCAN+rVV10 elastic constants in VASP, 6 runs (97 to 102 atoms): 885 to 2,104 s each on 16 vCPUs (AMD EPYC, Intel Xeon).", "HSE06 levels in VASP, 4 runs (97 to 102 atoms): 213 to 320 s each on 16 vCPUs (AMD EPYC, Intel Xeon).", "r²SCAN optical spectrum in VASP, 4 runs (97 to 102 atoms): 569 to 1,205 s each on 16 vCPUs (AMD EPYC)."]}